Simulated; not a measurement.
{"formula": "Cs3Bi2Br9", "space_group": "P-3m1", "property": "the gap in a hybrid made for molecules, with unscreened exchange at long range", "method": {"name": "a long-range corrected hybrid, starting from the crystal as relaxed in r²SCAN+rVV10", "program": "dft", "settings": {"hybrid": "LC-wPBE"}, "run_in": "LC-ωPBE", "as_run": ["The DFT code calculated the crystal as relaxed in r²SCAN+rVV10, with no atom moved, in LC-ωPBE, which has no exact exchange at short range and 100% at long range, on PBE."], "in_general": "CAM-B3LYP (Yanai et al., 2004) and LC-ωPBE (Vydrov and Scuseria, 2006) lack a crystal's screening. Spin–orbit coupling and zero-point motion are left out. Allowing for those, in our tests CAM-B3LYP's gaps were 1 to 3 eV too wide in semiconductors and main-group oxides, and LC-ωPBE's 4 to 5, reaching 5 and 7 with partly filled d shells. CAM-B3LYP was within about 1 eV in alkali halides and alkaline-earth fluorides. The DFT code gives the levels and the moments. Our own scripts find the band edges, taking levels between the k-mesh's points from a like hybrid of shorter range.", "caveats": ["Spin–orbit coupling, which is left out, may narrow this gap. In our tests on 266 insulators with bismuth, pooled over methods from PBE and r²SCAN to hybrids and G₀W₀, it took 0.45 eV off the gap in the median, and up to 1.7."]}, "notes": ["The DFT code calculated the crystal as relaxed in r²SCAN+rVV10, with no atom moved, in LC-ωPBE, which has no exact exchange at short range and 100% at long range, on PBE."], "values": {"band_gap_by_LC-ωPBE_in_eV": 7.42}, "structure": {"cell": {"a": 7.896, "c": 9.798}, "sites": [["Cs", "1a", 0, 0, 0], ["Cs", "2d", "1/3", "2/3", 0.336], ["Bi", "2d", "1/3", "2/3", 0.8068], ["Br", "3e", 0.5, 0, 0], ["Br", "6i", 0.1638, 0.8362, 0.6593]], "relaxed_in": "r²SCAN+rVV10", "starting_structure": "a measured one from the Crystallography Open Database"}, "notes_on_the_results": {"notes": ["Band gap (LC-ωPBE): 7.42 eV, indirect, from a point near k = (0.11, 0.11, 0) to Γ. At their nearest, the two edges' k-points lie 0.18 Å⁻¹ apart. The least direct gap is 7.43 eV, at Γ. Spin–orbit coupling, which is left out, may narrow this gap. In our tests on 266 insulators with bismuth, pooled over methods from PBE and r²SCAN to hybrids and G₀W₀, it took 0.45 eV off the gap in the median, and up to 1.7. r²SCAN+rVV10's own gap is 2.76 eV, and its least direct gap is 2.78 eV. Here k is in the reciprocal axes of the conventional cell."]}, "run_times": {"this_calculation": ["LC-ωPBE single point (14 atoms, 18 k-points): 1.7 min on 16 vCPUs (AMD EPYC).", "The DFT code, double-range-separated hybrid single point with band energies (14 atoms, 18 k-points, bands at 4 k-points): 99 s on 16 vCPUs (AMD EPYC).", "Together these used 53 vCPU-minutes."]}}